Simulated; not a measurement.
{"compound": "Zn(C18H24N3)2", "formula": "C36H48N6Zn", "g_per_mol": 630.2, "ligands_with_charges_guessed_from_their_bond_lengths": {"C18H24N3": "CC(C)(C)c1cccc([N-]c2cccc(C(C)(C)C)n2)n1, bound by 2 N"}, "crystal": "The start is a measured structure (at 100 K, Marsh, 2009, doi:10.1107/S0108768109046448; COD 2104599). As it's used here, it's in P2_1 and is made of molecules, with 4 C36H48N6Zn in a primitive cell.", "method": "Plane-wave PAW DFT in VASP 6.6.1, at 520 eV, without spin–orbit coupling. rev-vdW-DF2 relaxed the crystal, with its cell and in its starting symmetry unless a mode at Γ proved clearly unstable, and the free molecule. r²SCAN-D4, r²SCAN+rVV10 and, in all but the dearest crystals, PBE0-D4 are single points on those structures. The compound is taken to stay this crystal and to evaporate whole: melting, other crystal forms, the loss of a ligand and decomposition weren't calculated, so a value doesn't show that it can be sublimed. Each molecule is in a cube that keeps it over 9 Å from its images, with a dipole correction. The crystal's k-mesh is 2×2×1 for its energies, in a primitive cell of 13.0×13.1×20.3 Å, and repeats over at least 10.5 Å for its relaxation. This crystal has no PBE0-D4, as it would probably have taken over 10 hours on the one machine of 32 CPUs that a run has. No larger or smaller molecule was tried in the vapour. Its vibrations weren't calculated, so it has no vapour pressure, and the crystal's stability is untested.", "known_errors": ["In a check against measurements, rev-vdW-DF2 met our marks for enthalpies and temperatures, but missed our mark for changes between like compounds. They're mostly halides, carbonyls, cyclopentadienyls and β-diketonates, with no amide or alkoxide. Some vibrations, single points and gases' shapes were redone after its first scores.", "On 69 measured crystals the enthalpy's mean error was 13% in rev-vdW-DF2, 13% in r²SCAN-D4, 19% in r²SCAN+rVV10 and 11% in PBE0-D4, with biases of +8%, +3%, +17% and +3%. Part of that is the measurements', as two of one compound differ by 13% on average, in the 39 that have several. In rev-vdW-DF2 the change between 92 like pairs was off by 14 kJ/mol (81% of its mean size), with the right sign in 40 of the 53 changes of 10 kJ/mol or more.", "On 29, the kelvins at which a measured pressure is reached were off by 8%, 12%, 8% and 12%, in that order of methods, and the pressures by a mean 1.0, 1.6, 1.0 and 1.7 powers of ten. For the 16 metal-organics, hypothetical packings included, log10 of the calculated pressure over the measured one averaged +1.2, +1.9, +0.1 and +2.4, and 9 M(acac)3's entropies of sublimation were 12 to 20% too high, which r²SCAN+rVV10's high enthalpies offset.", "Hypothetical packings were off by 24% in 25 enthalpies and 15% in 6 temperatures, in rev-vdW-DF2. The worst temperature, ZrBr4's, was off by -44%.", "A second DFT program, our DFT code, repeated 44 early crystals' static energies on the same structures. It differed by a mean 1.5% in r²SCAN+rVV10, but was always lower in rev-vdW-DF2: by 4 to 7% for compounds with carbon, and by up to 18% for halides.", "In small crystals, 680 eV (six tested) or finer grids (five) moved the static energies by 0.6% at most. Another 3 Å on the least vacuum and the mesh's least repeat (eleven) moved them by up to 0.3%, or 2% in SbI3. A larger cell for the vibrations moved six crystals' entropies by up to 1.6%, and their lowest optical modes by up to 7%, but in 39 whose first cell had forces of over 0.04 eV/Å it moved the entropy by up to 6%, and in 17 of those a low mode by 10 to 58%. ", "For a random 30 early molecules of over 35 atoms, a longer search of the gas's shapes, from another seed, gained at most 0.6 kJ/mol (0.3% of the static energy). "], "spin": {"net_unpaired_electrons": "0", "about": "No other spin of the crystal's own molecule was calculated."}, "sublimation": [{"change": "Zn(C18H24N3)2, crystal → Zn(C18H24N3)2, gas", "static_energy_kJ_per_mol": {"rev-vdW-DF2": 193.6, "r²SCAN-D4": 175.0, "r²SCAN+rVV10": 198.1, "range": "23.1 kJ/mol, 12% of their mean size"}, "enthalpy_at_298_K_kJ_per_mol_guessed_as_2RT_less": {"rev-vdW-DF2": 188.6, "r²SCAN-D4": 170.0, "r²SCAN+rVV10": 193.1, "range": "23.1 kJ/mol, 13% of their mean size"}}], "parts_of_the_first_static_energy_kJ_per_mol": {"parting_the_rigid_molecules_in_rev-vdW-DF2": 212.1, "their_relaxing_in_the_gas_in_rev-vdW-DF2": -18.6, "the_D4_term_of_r²SCAN-D4": 127.8}, "in_rev-vdW-DF2": {"mean_bonds_Å": {"measured": {"Zn–N": 2.027}, "relaxed_crystal": {"Zn–N": 2.041}, "gas": {"Zn–N": 2.036}}, "crystal": {"density_g_per_cm3": 1.212, "short_contacts_between_molecules_Å": {"H···H": 2.05, "C···H": 2.65, "N···H": 2.61}, "space_group": "P2_1", "hall_symbol": "P 2yb", "cell_Å_and_degrees": [13.02, 20.314, 13.059, 90.0, 90.083, 90.0], "fractional_sites": "Zn 0.7508 0.0124 0.2495; Zn 0.7508 0.3282 0.2429; N 0.6220 0.0993 0.9802; N 0.8948 0.1094 0.5039; N 0.6946 0.0382 0.1155; N 0.8076 0.0472 0.3785; N 0.8317 0.9725 0.1233; N 0.6883 0.9690 0.3827; N 0.4882 0.2323 0.3700; N 0.0163 0.2472 0.0953; N 0.6189 0.2979 0.2984; N 0.8835 0.3013 0.1844; N 0.6211 0.3728 0.1741; N 0.8792 0.3697 0.3176; C 0.5155 0.1768 0.1196; C 0.9886 0.1828 0.3506; C 0.8617 0.9629 0.9159; C 0.6717 0.9632 0.5918; C 0.5754 0.1250 0.1544; C 0.9232 0.1319 0.3247; C 0.7784 0.9991 0.9514; C 0.7422 0.0066 0.5496; C 0.5094 0.1900 0.0145; C 0.0063 0.1977 0.4541; C 0.9299 0.9323 0.9836; C 0.6105 0.9226 0.5302; C 0.6299 0.0873 0.0815; C 0.8755 0.0962 0.4048; C 0.7653 0.0042 0.0582; C 0.7491 0.0091 0.4418; C 0.5635 0.1494 0.9468; C 0.9591 0.1589 0.5287; C 0.9129 0.9382 0.0890; C 0.6204 0.9267 0.4237; C 0.6116 0.1042 0.7726; C 0.6295 0.2243 0.8125; C 0.4547 0.1730 0.7897; C 0.0537 0.2228 0.6672; C 0.8714 0.1881 0.6917; C 0.0122 0.1034 0.6911; C 0.0452 0.8506 0.1303; C 0.0675 0.9682 0.1874; C 0.9349 0.8958 0.2701; C 0.6201 0.8549 0.2663; C 0.4910 0.8348 0.4045; C 0.4787 0.9370 0.2982; C 0.5641 0.1621 0.8312; C 0.9751 0.1687 0.6437; C 0.9888 0.9123 0.1688; C 0.5535 0.8879 0.3491; C 0.6339 0.1621 0.4808; C 0.8723 0.1671 0.9991; C 0.4123 0.3865 0.1572; C 0.0877 0.3791 0.3431; C 0.6647 0.2136 0.4186; C 0.8399 0.2160 0.0653; C 0.4509 0.3424 0.2289; C 0.0503 0.3411 0.2629; C 0.5297 0.1453 0.4870; C 0.9776 0.1582 0.9811; C 0.4775 0.4234 0.0941; C 0.0215 0.4124 0.4098; C 0.5885 0.2480 0.3628; C 0.9156 0.2551 0.1143; C 0.5585 0.3361 0.2364; C 0.9428 0.3365 0.2517; C 0.4588 0.1823 0.4305; C 0.0475 0.2000 0.0296; C 0.5837 0.4147 0.1037; C 0.9154 0.4064 0.3953; C 0.2808 0.2252 0.3915; C 0.3287 0.1083 0.3535; C 0.3048 0.1462 0.5355; C 0.2088 0.1700 0.1189; C 0.1948 0.1468 0.9316; C 0.2094 0.2631 0.9922; C 0.7598 0.4662 0.0878; C 0.6872 0.3920 0.9510; C 0.6169 0.5060 0.9753; C 0.7441 0.4646 0.4096; C 0.8839 0.4904 0.5348; C 0.7983 0.3796 0.5386; C 0.3440 0.1660 0.4289; C 0.1641 0.1948 0.0167; C 0.6614 0.4457 0.0308; C 0.8363 0.4359 0.4685; H 0.4743 0.2075 0.1748; H 0.0263 0.2112 0.2903; H 0.8744 0.9584 0.8334; H 0.6633 0.9607 0.6751; H 0.5827 0.1143 0.2363; H 0.9069 0.1198 0.2446; H 0.7246 0.0237 0.9007; H 0.7911 0.0384 0.5955; H 0.4640 0.2316 0.9868; H 0.0564 0.2386 0.4749; H 0.9947 0.9040 0.9542; H 0.5563 0.8885 0.5651; H 0.6064 0.1138 0.6897; H 0.5708 0.0578 0.7893; H 0.6931 0.0974 0.7923; H 0.5927 0.2682 0.8457; H 0.6400 0.2324 0.7296; H 0.7061 0.2192 0.8476; H 0.4141 0.2129 0.8298; H 0.4083 0.1278 0.7971; H 0.4582 0.1860 0.7079; H 0.0603 0.2294 0.7507; H 0.0299 0.2703 0.6344; H 0.1305 0.2107 0.6371; H 0.8136 0.1496 0.6782; H 0.8422 0.2344 0.6581; H 0.8801 0.1952 0.7750; H 0.9595 0.0628 0.6719; H 0.0166 0.1079 0.7749; H 0.0894 0.0903 0.6629; H 0.0989 0.8331 0.1897; H 0.0905 0.8601 0.0609; H 0.9912 0.8103 0.1129; H 0.1272 0.9517 0.2417; H 0.0298 0.0121 0.2197; H 0.1051 0.9825 0.1153; H 0.9908 0.8738 0.3234; H 0.8719 0.8603 0.2588; H 0.9036 0.9400 0.3077; H 0.6645 0.8910 0.2216; H 0.5704 0.8278 0.2125; H 0.6745 0.8195 0.3007; H 0.4437 0.8079 0.3486; H 0.4386 0.8560 0.4619; H 0.5409 0.7988 0.4436; H 0.4314 0.9618 0.3565; H 0.4268 0.9108 0.2454; H 0.5200 0.9751 0.2544; H 0.6915 0.1345 0.5241; H 0.8158 0.1351 0.9620; H 0.3291 0.3923 0.1490; H 0.1707 0.3831 0.3546; H 0.7458 0.2270 0.4112; H 0.7583 0.2234 0.0820; H 0.4020 0.3130 0.2783; H 0.0999 0.3149 0.2097; H 0.5054 0.1040 0.5346; H 0.0034 0.1189 0.9305; H 0.4456 0.4578 0.0385; H 0.0528 0.4425 0.4714; H 0.3011 0.2386 0.3126; H 0.2931 0.2687 0.4407; H 0.1988 0.2123 0.3932; H 0.3616 0.1200 0.2779; H 0.2461 0.0980 0.3432; H 0.3666 0.0633 0.3820; H 0.3126 0.1874 0.5901; H 0.3461 0.1036 0.5674; H 0.2228 0.1329 0.5306; H 0.2930 0.1655 0.1135; H 0.1771 0.1212 0.1389; H 0.1901 0.2041 0.1816; H 0.2791 0.1432 0.9282; H 0.1671 0.1632 0.8559; H 0.1649 0.0970 0.9459; H 0.2940 0.2604 0.9909; H 0.1862 0.2998 0.0497; H 0.1834 0.2808 0.9166; H 0.8004 0.4238 0.1212; H 0.7430 0.5015 0.1497; H 0.8132 0.4899 0.0339; H 0.7242 0.3491 0.9873; H 0.7392 0.4116 0.8920; H 0.6165 0.3748 0.9130; H 0.6760 0.5275 0.9249; H 0.5922 0.5444 0.0296; H 0.5507 0.4932 0.9268; H 0.6899 0.4870 0.4643; H 0.7018 0.4267 0.3666; H 0.7686 0.5032 0.3554; H 0.9466 0.4719 0.5834; H 0.8247 0.5106 0.5860; H 0.9145 0.5310 0.4880; H 0.8629 0.3569 0.5803; H 0.7433 0.3990 0.5953; H 0.7595 0.3408 0.4940"}, "gas": {"Zn(C18H24N3)2": {"search": "The learned potential OrbMol-v2 relaxed 40 shaken starts, with any groups turned, and no other isomer tried. DFT relaxed the shape that it has in the crystal's start, and the potential's lowest. The second ended lower, by 3.4 kJ/mol.", "ligand_atoms_at_bonding_distance": "Zn has 4 N", "dipole_D": 1.86, "structure_Å": "Zn 0.021 0.028 0.041; N 2.117 1.257 -3.498; N -3.029 -2.466 1.745; N 0.813 0.840 -1.567; N -1.150 -1.286 0.920; N -0.125 2.126 -0.009; N 0.954 -1.027 1.603; C 2.357 -1.480 -3.919; C -4.570 -1.453 -0.335; C 0.448 4.520 -1.203; C 0.831 -2.825 3.662; C 1.625 -1.010 -2.847; C -3.232 -1.121 -0.245; C 0.869 3.357 -1.828; C -0.310 -2.616 2.903; C 2.979 -0.573 -4.789; C -5.145 -2.298 0.625; C -0.263 4.489 0.005; C 2.028 -2.148 3.390; C 1.527 0.390 -2.657; C -2.477 -1.649 0.830; C 0.557 2.133 -1.200; C -0.224 -1.690 1.842; C 2.831 0.794 -4.543; C -4.335 -2.787 1.651; C -0.544 3.253 0.592; C 2.064 -1.237 2.332; C 2.322 2.746 -6.009; C 4.277 1.294 -6.581; C 4.374 2.755 -4.553; C -4.055 -5.043 2.677; C -4.600 -3.055 4.118; C -6.341 -4.031 2.611; C -1.735 4.436 2.492; C -2.604 2.266 1.602; C -0.463 2.330 2.923; C 3.018 1.058 1.991; C 4.504 -0.765 2.833; C 3.682 -0.836 0.472; C 3.455 1.878 -5.426; C -4.846 -3.722 2.751; C -1.329 3.083 1.894; C 3.312 -0.454 1.919; H 2.451 -2.555 -4.090; H -5.178 -1.060 -1.153; H 0.672 5.485 -1.666; H 0.796 -3.538 4.490; H 1.126 -1.691 -2.152; H -2.754 -0.467 -0.978; H 1.421 3.349 -2.763; H -1.251 -3.125 3.089; H 3.560 -0.936 -5.635; H -6.199 -2.562 0.560; H -0.589 5.415 0.473; H 2.912 -2.335 3.995; H 2.743 3.561 -6.619; H 1.715 3.184 -5.204; H 1.657 2.144 -6.649; H 5.112 0.675 -6.216; H 4.705 2.113 -7.179; H 3.657 0.679 -7.254; H 5.204 2.160 -4.139; H 3.814 3.189 -3.713; H 4.803 3.572 -5.155; H -2.976 -4.856 2.778; H -4.224 -5.548 1.712; H -4.374 -5.723 3.483; H -5.170 -2.115 4.203; H -3.535 -2.819 4.249; H -4.919 -3.726 4.932; H -6.954 -3.118 2.673; H -6.657 -4.700 3.426; H -6.567 -4.536 1.658; H -2.294 4.267 3.425; H -2.388 5.004 1.811; H -0.858 5.056 2.734; H -3.192 2.146 2.527; H -2.364 1.262 1.224; H -3.236 2.774 0.856; H -1.027 2.203 3.861; H 0.459 2.891 3.148; H -0.177 1.331 2.564; H 2.196 1.346 1.320; H 3.914 1.625 1.691; H 2.746 1.358 3.015; H 5.376 -0.180 2.503; H 4.783 -1.830 2.794; H 4.298 -0.496 3.881; H 3.882 -1.916 0.388; H 4.590 -0.293 0.162; H 2.879 -0.579 -0.233"}}}, "run_times": ["r²SCAN single point on a molecule, to choose its spin, in VASP (91 atoms): 140 s on 32 vCPUs (Intel Xeon).", "rev-vdW-DF2 relaxation of a crystal and its cell in VASP (364 atoms): 8,970 s on 32 vCPUs (Intel Xeon).", "single points on a crystal, up to r²SCAN+rVV10, in VASP (364 atoms): 5,321 s on 32 vCPUs (AMD EPYC).", "rev-vdW-DF2 single point on a molecule in its crystal's shape, in VASP, 2 runs (91 atoms): 221 to 296 s each on 32 vCPUs (AMD EPYC).", "a search of a molecule's shapes, with the learned potential OrbMol-v2 (91 atoms): 426 s on 8 vCPUs (AMD EPYC).", "rev-vdW-DF2 relaxation of a molecule in VASP, 2 runs (91 atoms): 1,281 to 3,212 s each on 32 vCPUs (AMD EPYC).", "single points on a molecule, up to r²SCAN+rVV10, in VASP (91 atoms): 1,608 s on 32 vCPUs (AMD EPYC).", "single points on a molecule, up to PBE0, in VASP (91 atoms): 1,540 s on 32 vCPUs (Intel Xeon)."]}